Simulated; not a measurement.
{"formula": "Ca2SnBi5", "space_group": "Cmmm", "property": "electric field gradients and quadrupole couplings", "method": {"name": "r²SCAN+rVV10", "program": "dft", "known_error": "In our tests on 74 crystals, 83 quadrupole couplings of various elements lay typically 10% from the measured ones, and within 25% four times in five, though small ones can be far off."}, "notes": ["The gradients are for atoms at rest. Vzz is the tensor's principal value of largest size. A coupling is the size of eQVzz/h, for the isotope's tabulated quadrupole moment Q (Stone, IAEA, INDC(NDS)-0833, 2021, and for Bi arXiv:2503.19488). A site's number counts its element's sites in the structure's order. The gradients are calculated with harder PAW data than usual, which can change the gradients at elements other than Bi by about a tenth.", "Spin–orbit coupling is left out, which can move the gradients at and beside Sn and Bi. In our tests it moved some heavy elements' by next to nothing, and Bi's in Bi₂Se₃ by over half."], "caution": "Some of these results are doubtful; see the notes after them.", "values": {"sites": {"Ca": {"Vzz_1e21_V_per_m2": -0.09, "asymmetry": 0.02, "isotope": "43Ca", "quadrupole_coupling_size_MHz": 0.087, "highest_NQR_line_MHz": 0.019}, "Sn": {"Vzz_1e21_V_per_m2": 10.9, "asymmetry": 0.04}, "Bi1": {"Vzz_1e21_V_per_m2": 52.0, "asymmetry": 0.17, "Vzz_axis": "along b", "isotope": "209Bi", "quadrupole_coupling_size_MHz": 530, "highest_NQR_line_MHz": 88.1}, "Bi2": {"Vzz_1e21_V_per_m2": 51.5, "asymmetry": 0.09, "Vzz_axis": "along a", "isotope": "209Bi", "quadrupole_coupling_size_MHz": 525, "highest_NQR_line_MHz": 87.5}, "Bi3": {"Vzz_1e21_V_per_m2": 49.6, "asymmetry": 0.12, "Vzz_axis": "along c", "isotope": "209Bi", "quadrupole_coupling_size_MHz": 506, "highest_NQR_line_MHz": 84.3}}}, "structure": {"cell": {"a": 9.89, "b": 9.683, "c": 4.942}, "sites": [["Ca", "4g", 0.245, 0, 0], ["Sn", "2c", 0.5, 0, 0.5], ["Bi", "2d", 0, 0, 0.5], ["Bi", "4f", 0.25, 0.25, 0.5], ["Bi", "4i", 0, 0.2586, 0]], "relaxed_in": "r²SCAN+rVV10", "starting_structure": "a calculated one from the Alexandria database"}, "ground_state": {"method": "r²SCAN+rVV10", "program": "dft", "energy_above_hull_meV_per_atom": 70, "magnetic_order": "none"}, "notes_on_the_results": {"notes": ["By Löwdin's projections, Bi1's p orbital along the axis of Vzz holds 0.93 electrons, and the two across it 1.18 each on average; Bi2's p orbital along the axis of Vzz holds 0.93 electrons, and the two across it 1.17 each on average; Bi3's p orbital along the axis of Vzz holds 0.93 electrons, and the two across it 1.17 each on average. These counts move charge from anions to cations, so they compare only between sites with like neighbours, and to about 0.03 electron. In our tests such counts followed large changes of a gradient, but not always those of about 10%.", "At Ca and Sn, a coarser mesh of k-points may change the gradient by up to a quarter, or by 0.04 × 10²¹ V/m² where it is small."]}, "run_times": {"this_property": ["r²SCAN+rVV10 single point with electric field gradients, 2 runs (8 atoms, 800 eV cutoff): 32 s (800 k-points) and 59 s (1,728 k-points) on 16 vCPUs (AMD EPYC).", "r²SCAN+rVV10 single point (8 atoms, 360 k-points): 39 s on 4 vCPUs (AMD EPYC).", "Together these used 27 vCPU-minutes."]}}